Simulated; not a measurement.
{"formula": "Sb2Se3", "space_group": "Pnma", "property": "relaxed structure and ground state", "method": {"name": "optB88-vdW", "program": "VASP 6.6.1", "in_general": "The crystal is relaxed with density functional theory in VASP, a plane-wave PAW code, using optB88-vdW, a nonlocal van der Waals functional, with spin. DFT starts from a learned potential's guess (PET-MAD or PET-OMat) where that lies near the starting structure, and from the starting structure too where the guess goes far. A few collinear magnetic orders are tried wherever a moment survives, and the relaxation keeps the starting symmetry unless such an order lowers it. All this is at 0 K, for perfectly ordered crystals, without zero-point energy, spin–orbit coupling or a Hubbard U. VASP gives the energies, forces and stresses, and our own optimiser moves the atoms and the cell, with the stress corrected for the finite cutoff."}, "values": {"volume_Å3_per_atom": 28.46, "density_g_per_cm3": 5.61, "formation_energy_eV_per_atom": -0.257, "band_gap_eV": 0.81, "least_direct_gap_eV": 0.81, "magnetic_order": "none"}, "structure": {"cell": {"a": 12.117, "b": 4.047, "c": 11.608}, "sites": [["Sb", "4c", 0.0272, 0.25, 0.1694], ["Sb", "4c", 0.3544, 0.25, 0.9595], ["Se", "4c", 0.0541, 0.25, 0.632], ["Se", "4c", 0.2124, 0.25, 0.3041], ["Se", "4c", 0.3714, 0.25, 0.552]], "relaxed_in": "optB88-vdW", "starting_structure": "a measured one from the Crystallography Open Database", "before_relaxation": {"space_group": "Pnma", "cell": {"a": 11.68, "b": 3.98, "c": 11.58}, "sites": [["Sb", "4c", 0.0305, 0.25, 0.172], ["Sb", "4c", 0.3522, 0.25, 0.9603], ["Se", "4c", 0.0534, 0.25, 0.6268], ["Se", "4c", 0.2132, 0.25, 0.3065], ["Se", "4c", 0.3698, 0.25, 0.5566]]}}, "measured": ["Measured at an unlisted temperature: a = 11.680 Å, b = 3.980 Å and c = 11.580 Å (Zeitschrift für anorganische und allgemeine Chemie 263, 280, 1953; COD 1537807). The relaxed volume is 5.7% larger. In the measured cell, the relaxed fractional coordinates put every atom within 0.07 Å of its measured place."], "notes_on_the_results": {"notes": ["Relaxed Sb₂Se₃: space group Pnma, 20 atoms in the primitive cell, 28.46 Å³ per atom, 5.61 g/cm³", "Neighbours: Sb1 has 6 Se (3 at 2.73 to 2.74 and 3 at 3.19 to 3.22 Å) [1 more Se at 3.83 Å]. Sb2 has 5 Se (1 at 2.64, 2 at 2.83 and 2 at 3.06 Å) [SbSe₅ square pyramid; 2 more Se at 3.57 Å]. Se1 has 5 Sb (1 at 2.64, 2 at 3.06 and 2 at 3.22 Å). Se2 has 3 Sb (1 at 2.74 and 2 at 2.83 Å). Se3 has 3 Sb (2 at 2.73 and 1 at 3.19 Å, the nearest two 96° apart).", "The strongest bonds, judged by their lengths, form chains, and the shortest contact between those is Sb–Se at 3.19 Å.", "Formation energy: −0.257 eV per atom, from rhombohedral Sb (space group R-3m) and trigonal Se (space group P3_121).", "Magnetism: no moments survive from a start with parallel spins.", "Band gap (optB88-vdW): 0.81 eV, direct, at a point near k = (0, 0, 0.22). Here k is in the reciprocal axes of the conventional cell."]}, "run_times": {"this_calculation": ["VASP, optB88-vdW single point (20 atoms, 12 k-points, spin-polarised, light settings): 2.1 min on 32 vCPUs (AMD EPYC).", "The learned potential PET-OMat, finite-difference Hessian to precondition DFT's relaxation, 2 runs (20 atoms): 8 to 10 s each on 4 vCPUs (AMD EPYC).", "VASP, optB88-vdW relaxation, 2 runs (20 atoms): 8.6 min (12 k-points, 7 steps) and 8.8 min (40 k-points, 4 steps) on 32 vCPUs (AMD EPYC).", "VASP, optB88-vdW single point with band energies (20 atoms, 40 k-points, bands at 97 k-points): 12 min on 32 vCPUs (AMD EPYC).", "Together these used 17 vCPU-hours."]}}